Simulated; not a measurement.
{"formula": "Cs2SnSbH", "space_group": "P2_1/m", "property": "phonon spectrum", "method": {"name": "harmonic phonons by finite displacements in r²SCAN+rVV10", "program": "Our DFT code for the forces and phonopy 4.13 for the interpolation, with our own scripts for the force constants and sums", "known_error": "In our tests of r²SCAN, 11 of 136 crystals with a measured structure had an imaginary mode, and in 7 crystals whose lowest mode was at 20i to 73i cm⁻¹, VASP's lay within 9 cm⁻¹ of it."}, "notes": ["The LO–TO splitting is from Born charges and ε∞ found by perturbation theory in our DFT code with r²SCAN.", "The optical frequencies at Γ are without the shift of the longitudinal modes.", "The zone's boundary is listed only where a wave doubles the cell.", "The dispersion's lines are in the reciprocal axes of the conventional cell, and run from Γ up to the wave that doubles the primitive cell. A point with * is interpolated, which is least sure for the lowest branches, and can make a real mode imaginary. At ζ = 0 the longitudinal modes have their shift for that direction. On a superlattice under 10 Å across, a low mode with * can be off by half or more, as one was in our test of HfVGe. Here the interpolation may well make the lowest modes too soft.", "A negative frequency is an imaginary one.", "Wavevectors q are in the reciprocal axes of the conventional cell.", "The values leave out spin–orbit coupling.", "The remaining notes are on the crystal's structure and ground state.", "Without spin–orbit coupling, a narrow gap in r²SCAN+rVV10 of a compound of Sb, Te, Hg or Tl can be too wide as well as too narrow."], "caution": "Some of these results are doubtful; see the notes after them.", "structure": {"cell": {"a": 7.366, "b": 4.527, "c": 11.55, "beta": 100.12}, "sites": [["Cs", "2e", 0.2044, 0.25, 0.4134], ["Cs", "2e", 0.7078, 0.25, 0.9361], ["Sn", "2e", 0.6717, 0.25, 0.3087], ["Sb", "2e", 0.1599, 0.25, 0.7908], ["H", "2e", 0.4508, 0.25, 0.207]], "relaxed_in": "r²SCAN+rVV10", "starting_structure": "a calculated one from the Alexandria database"}, "values": {"has_imaginary_modes": null, "highest_frequency_cm-1": 1494, "optical_frequencies_at_gamma_cm-1": [22, 35, 39, 42, 46, 48, 49, 51, 56, 57, 62, 64, 65, 72, 75, 82, 84, 148, 148, 163, 163, 461, 463, 641, 642, 1446, 1454], "highest_longitudinal_frequency_at_gamma_cm-1": 1493, "frequencies_at_zone_boundary_cm-1": {"q = (1/2, 0, 1/2)": [-5, 20, 27, 29, 36, 43, 45, 46, 47, 50, 51, 54, 60, 64, 64, 68, 72, 72, 79, 85, 148, 148, 163, 164, 468, 472, 641, 642, 1460, 1463], "q = (0, 0, 1/2)": [13, 16, 25, 27, 32, 37, 40, 42, 44, 46, 51, 53, 56, 61, 65, 70, 74, 75, 89, 90, 148, 148, 163, 163, 460, 470, 641, 642, 1448, 1465], "q = (1/2, 0, 0)": [25, 25, 29, 30, 36, 38, 44, 44, 48, 50, 52, 53, 58, 59, 61, 64, 74, 76, 84, 84, 148, 148, 163, 163, 463, 478, 641, 642, 1447, 1485], "q = (0, 1/2, 0)": [25, 25, 40, 40, 42, 42, 51, 51, 53, 53, 60, 60, 64, 64, 71, 71, 73, 73, 87, 87, 142, 142, 149, 149, 460, 460, 659, 659, 1432, 1432], "q = (0, 1/2, 1/2)": [34, 34, 37, 37, 44, 44, 47, 47, 50, 50, 55, 55, 69, 69, 71, 71, 75, 75, 86, 86, 142, 142, 149, 149, 460, 460, 659, 659, 1432, 1432], "q = (1/2, 1/2, 0)": [35, 35, 36, 36, 43, 43, 45, 45, 54, 54, 54, 54, 69, 69, 71, 71, 76, 76, 86, 86, 142, 142, 148, 148, 454, 454, 653, 653, 1433, 1433], "q = (1/2, 1/2, 1/2)": [35, 35, 35, 35, 43, 43, 45, 45, 55, 55, 57, 57, 66, 66, 71, 71, 76, 76, 87, 87, 142, 142, 148, 148, 454, 454, 653, 653, 1433, 1433]}, "dispersion_cm-1": {"(ζ, 0, 0)": {"ζ = 0": [0, 0, 0, 22, 35, 41, 42, 46, 48, 49, 51, 56, 58, 62, 64, 70, 73, 75, 82, 94, 148, 148, 163, 163, 463, 464, 641, 641, 1446, 1486], "ζ = 1/4*": [13, 16, 27, 30, 35, 36, 42, 44, 46, 51, 52, 54, 56, 62, 65, 69, 73, 75, 82, 90, 148, 148, 163, 163, 462, 472, 641, 642, 1446, 1486], "ζ = 1/2": [25, 25, 29, 30, 36, 38, 44, 44, 48, 50, 52, 53, 58, 59, 61, 64, 74, 76, 84, 84, 148, 148, 163, 163, 463, 478, 641, 642, 1447, 1485]}, "(0, ζ, 0)": {"ζ = 0": [0, 0, 0, 22, 35, 39, 42, 46, 48, 49, 51, 56, 57, 64, 65, 66, 72, 75, 82, 84, 148, 153, 163, 163, 461, 463, 641, 652, 1446, 1454], "ζ = 1/4*": [19, 27, 31, 34, 37, 41, 43, 46, 47, 51, 53, 56, 62, 64, 70, 70, 74, 74, 82, 84, 148, 150, 155, 155, 460, 460, 651, 656, 1435, 1443], "ζ = 1/2": [25, 25, 40, 40, 42, 42, 51, 51, 53, 53, 60, 60, 64, 64, 71, 71, 73, 73, 87, 87, 142, 142, 149, 149, 460, 460, 659, 659, 1432, 1432]}, "(0, 0, ζ)": {"ζ = 0": [0, 0, 0, 22, 35, 39, 42, 46, 48, 49, 51, 56, 60, 62, 64, 65, 74, 75, 82, 95, 148, 148, 163, 164, 463, 466, 641, 641, 1446, 1467], "ζ = 1/4*": [8, 14, 18, 20, 36, 37, 41, 44, 47, 51, 51, 54, 55, 62, 64, 70, 71, 76, 84, 94, 148, 148, 163, 163, 461, 468, 641, 641, 1447, 1466], "ζ = 1/2": [13, 16, 25, 27, 32, 37, 40, 42, 44, 46, 51, 53, 56, 61, 65, 70, 74, 75, 89, 90, 148, 148, 163, 163, 460, 470, 641, 642, 1448, 1465]}}, "density_of_states": {"bin_width_cm-1": 100, "percent_of_modes": [67, 13, 0, 0, 7, 0, 7, 0, 0, 0, 0, 0, 0, 0, 7], "percent_imaginary": "<0.1"}, "mean_frequency_cm-1": null, "zero_point_energy_meV_per_atom": null, "vibrational_entropy_J_per_K_mol_atoms": null, "isochoric_heat_capacity_J_per_K_mol_atoms": null}, "ground_state": {"method": "r²SCAN+rVV10", "program": "our DFT code", "energy_above_hull_meV_per_atom": 0, "magnetic_order": "none"}, "notes_on_the_results": {"notes": ["The force constants are from frozen waves at 8 distinct wavevectors, on a superlattice that is at least 9 Å across. One more wave was calculated, where the interpolation was imaginary.", "It isn't settled whether any mode is imaginary. The lowest calculated mode is 5i cm⁻¹ at q = (1/2, 0, 1/2). That mode's stiffness is within the calculation's noise of zero. It has 49% of its kinetic energy on Cs, 26% on Sn and 25% on Sb, and moves the atoms mostly along b.", "The sums over the modes don't count as values, since they need every mode to be real, which is in doubt. With every imaginary mode taken as a real one of the same size, the sums over the zone give a mean frequency of 226 cm⁻¹, a zero-point energy of 42.1 meV per atom, and at 298 K an entropy of 45.8 and a heat capacity of 21.7 J/(K·mol of atoms). The lowest gap in the spectrum runs from 99 to 142 cm⁻¹."]}, "run_times": {"this_property": ["Our DFT code, r²SCAN+rVV10 single point, 104 runs: from 13 s (10 atoms, 144 k-points) to 2.0 min (30 atoms, 48 k-points) on 16 vCPUs (Intel Xeon), summing to 85 min.", "Our DFT code, r²SCAN DFPT permittivity and Born charges with their ground state (10 atoms, 100 k-points, further k-points of its own for the field's response): 3.2 min on 16 vCPUs (Intel Xeon).", "phonopy, phonon spectrum and thermal properties from given force constants (10 atoms): 3 s on 4 vCPUs (AMD EPYC).", "phonopy, phonon density of states from given force constants (10 atoms): 2 s on 4 vCPUs (AMD EPYC).", "phonopy, phonon dispersion from given force constants (10 atoms): 2 s on 4 vCPUs (AMD EPYC).", "Together these used 24 vCPU-hours."]}}